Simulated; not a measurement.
{"formula": "Tl3CuF6", "space_group": "I4/mmm", "property": "electric field gradients and quadrupole couplings", "method": {"name": "r²SCAN+U (U = 3 eV on Cu)", "program": "dft", "known_error": "In our tests on 74 crystals, none a known magnet or with a U, 83 quadrupole couplings lay typically 10% from the measured ones, but small ones can be far off, and in four salts with nearly degenerate d orbitals Fe's Mössbauer splittings were mostly 1.6 to 3 times too large."}, "notes": ["The gradients are for atoms at rest. Vzz is the tensor's principal value of largest size. A coupling is the size of eQVzz/h, for the isotope's tabulated quadrupole moment Q (Stone, IAEA, INDC(NDS)-0833, 2021). A site's number counts its element's sites in the structure's order.", "Spin–orbit coupling is left out, which can move the gradients at and beside Tl. In our tests it moved some heavy elements' by next to nothing, and Bi's in Bi₂Se₃ by over half.", "We haven't compared a gradient at Tl1 and Tl2 with measurement, so the known error doesn't cover it.", "The gradients are those of the magnetic state, whose order, uneven filling of the orbitals or slight distortion can give a site a gradient or an asymmetry that the structure's symmetry forbids. Where it makes a site's atoms differ, the largest is given. An NQR line leaves out the hyperfine field of that order, which would split it.", "The remaining notes are on the crystal's structure and ground state.", "In our tests on five chlorides and bromides, the gap in r²SCAN with a U was up to 1.5 eV too narrow. We have tested no fluoride, whose gap may be several eV too narrow.", "r²SCAN+U can choose the wrong magnetic order, or give one to a crystal that really has none.", "Where Cu is beyond divalent, the gap and the moments can be false: r²SCAN with a U gave both to LaCuO₃, whose films are paramagnetic metals (Wang et al., arXiv:2504.07369, 2025).", "With a U, an order of the d orbitals can distort a crystal far more than it really does."], "caution": "The crystal's structure or ground state is in some doubt; see the notes after the results.", "structure": {"cell": {"a": 6.074, "c": 9.023}, "sites": [["Tl", "2a", 0, 0, 0], ["Tl", "4d", 0, 0.5, 0.25], ["Cu", "2b", 0, 0, 0.5], ["F", "4e", 0, 0, 0.2565], ["F", "8h", 0.2755, 0.2755, 0]], "relaxed_in": "r²SCAN+U (U = 3 eV on Cu)", "starting_structure": "a calculated one from the Open Quantum Materials Database"}, "values": {"sites": {"Tl1": {"Vzz_1e21_V_per_m2": -9.86, "asymmetry": 0.0}, "Tl2": {"Vzz_1e21_V_per_m2": 1.9, "asymmetry": 0.0}, "Cu": {"Vzz_1e21_V_per_m2": -21.7, "asymmetry": 0.0, "Vzz_axis": "along c", "isotope": "63Cu", "quadrupole_coupling_size_MHz": 115, "highest_NQR_line_MHz": 57.7}, "F1": {"Vzz_1e21_V_per_m2": 8.42, "asymmetry": 0.0}, "F2": {"Vzz_1e21_V_per_m2": 11.3, "asymmetry": 0.04}}}, "ground_state": {"method": "r²SCAN+U", "program": "dft", "energy_above_hull_meV_per_atom": 79, "magnetic_order": "antiferromagnetic"}, "notes_on_the_results": {"notes": ["By Löwdin's projections, Cu's d orbitals hold 9.20 electrons, and dxy + dx²−y² − (dxz + dyz)/2 − dz² is −0.67, with z along the axis of Vzz. These counts move charge from anions to cations, so they compare only between sites with like neighbours, and to about 0.03 electron. A positive imbalance makes Vzz more positive, but uneven p orbitals, which aren't counted, often outweigh it.", "The remaining notes are on the crystal's structure and ground state.", "The crystal's relaxation began in space group Fm-3m with 10 atoms in the primitive cell, and didn't keep that symmetry.", "The electrons with a U may settle in several states, and this is the lowest that a search found in this cell."]}, "run_times": {"this_property": ["r²SCAN+U single point with electric field gradients (20 atoms, 108 k-points, spin-polarised): 23 s on 16 vCPUs (Intel Xeon).", "r²SCAN+U single point (20 atoms, 108 k-points, spin-polarised): 36 s on 16 vCPUs (Intel Xeon).", "Together these used 16 vCPU-minutes."]}}